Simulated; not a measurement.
{"formula": "Cu5In", "space_group": "P4/mmm", "property": "electric field gradients and quadrupole couplings", "method": {"name": "r²SCAN", "program": "dft", "known_error": "In our tests on 74 crystals, 83 quadrupole couplings of various elements lay typically 10% from the measured ones, and within 25% four times in five, though small ones can be far off."}, "notes": ["The gradients are for atoms at rest. Vzz is the tensor's principal value of largest size. A coupling is the size of eQVzz/h, for the isotope's tabulated quadrupole moment Q (Stone, IAEA, INDC(NDS)-0833, 2021). A site's number counts its element's sites in the structure's order.", "Spin–orbit coupling is left out, which can move the gradients at and beside In. In our tests it moved some heavy elements' by next to nothing, and Bi's in Bi₂Se₃ by over half."], "caution": "Some of these results are doubtful; see the notes after them.", "values": {"sites": {"Cu1": {"Vzz_1e21_V_per_m2": -0.97, "asymmetry": 0.0, "Vzz_axis": "along c (towards a neighbouring Cu)", "isotope": "63Cu", "quadrupole_coupling_size_MHz": 5.17, "highest_NQR_line_MHz": 2.58}, "Cu2": {"Vzz_1e21_V_per_m2": 0.17, "asymmetry": 0.0, "Vzz_axis": "along c (towards a neighbouring Cu)", "isotope": "63Cu", "quadrupole_coupling_size_MHz": 0.901, "highest_NQR_line_MHz": 0.451}, "Cu3": {"Vzz_1e21_V_per_m2": 0.69, "asymmetry": 0.0, "Vzz_axis": "along c (towards a neighbouring Cu)", "isotope": "63Cu", "quadrupole_coupling_size_MHz": 3.69, "highest_NQR_line_MHz": 1.85}, "In": {"Vzz_1e21_V_per_m2": -3.33, "asymmetry": 0.0, "isotope": "115In", "quadrupole_coupling_size_MHz": 62.2, "highest_NQR_line_MHz": 10.4}}}, "structure": {"cell": {"a": 3.016, "c": 8.664}, "sites": [["Cu", "1a", 0, 0, 0], ["Cu", "2g", 0, 0, 0.2976], ["Cu", "2h", 0.5, 0.5, 0.1499], ["In", "1d", 0.5, 0.5, 0.5]], "relaxed_in": "r²SCAN", "starting_structure": "a calculated one from the Alexandria database"}, "ground_state": {"method": "r²SCAN", "program": "dft", "energy_above_hull_meV_per_atom": 69, "magnetic_order": "none"}, "notes_on_the_results": {"notes": ["At Cu1, a coarser mesh of k-points changes the gradient by 5%.", "At Cu2, a coarser mesh of k-points changes the gradient by 19%.", "At Cu3, a coarser mesh of k-points changes the gradient by 6%.", "By Löwdin's projections, Cu1's d orbitals hold 9.80 electrons, and dxy + dx²−y² − (dxz + dyz)/2 − dz² is +0.01, with z along the axis of Vzz; Cu2's d orbitals hold 9.79 electrons, and dxy + dx²−y² − (dxz + dyz)/2 − dz² is 0.00, with z along the axis of Vzz; Cu3's d orbitals hold 9.80 electrons, and dxy + dx²−y² − (dxz + dyz)/2 − dz² is 0.00, with z along the axis of Vzz. These counts move charge from anions to cations, so they compare only between sites with like neighbours, and to about 0.03 electron. A positive imbalance makes Vzz more positive, but uneven p orbitals, which aren't counted, often outweigh it.", "At In, a coarser mesh of k-points may change the gradient by up to a quarter, or by 0.04 × 10²¹ V/m² where it is small.", "The remaining notes are on the crystal's structure and ground state.", "Another structure of this formula, one from Alexandria in space group P-62m, lies 34 meV per atom below the crystal."]}, "run_times": {"this_property": ["r²SCAN single point with electric field gradients (6 atoms, 5,054 k-points): 16 s on 16 vCPUs (Intel Xeon).", "r²SCAN single point with electric field gradients (6 atoms, 2,250 k-points): 2.2 min on 4 vCPUs (Intel Xeon).", "r²SCAN single point (6 atoms, 1,024 k-points): 15 s on 4 vCPUs (Intel Xeon).", "Together these used 14 vCPU-minutes."]}}